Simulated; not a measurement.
{"formula": "C16H12BrFO2S", "space_group": "P-1", "property": "spin–orbit splittings at the band edges", "method": {"name": "r²SCAN with spin–orbit coupling", "program": "dft", "known_error": "In our tests on 11 semiconductors with no atom heavier than tellurium, r²SCAN's split-off energies were typically 5% under the measured ones (in Carrier and Wei, arXiv:cond-mat/0403409), while its gaps are usually too narrow, and its spin splittings have had only one test against measurement (Sakano et al., arXiv:1205.3005)."}, "notes": ["The bands, and so the gap, were made self-consistent with spin–orbit coupling, with no atom moved.", "The crystal has an inversion, which with time reversal keeps every level twofold, so no band's spins are split.", "Coordinates of k are in the reciprocal axes of the conventional cell.", "The remaining notes are on the crystal's structure and ground state.", "In a crystal of molecules, the gap in r²SCAN+rVV10 was typically 35 to 45% narrower than by G₀W₀ in our tests."], "values": {"r²SCAN_gap_without_the_coupling_eV": 3.55, "r²SCAN_gap_with_the_coupling_eV": 3.55, "valence_top_at": "near k = (0.33, 0, −0.17)", "conduction_bottom_at": "near k = (−0.4, 0.46, 0.21)", "valence_spin_splitting_meV": 0, "valence_spin_splitting_coefficient_α_eV_Å": 0, "conduction_spin_splitting_meV": 0, "conduction_spin_splitting_coefficient_α_eV_Å": 0}, "structure": {"cell": {"a": 7.575, "b": 8.522, "c": 12.055, "alpha": 96.14, "beta": 92.94, "gamma": 113.48}, "sites": [["C", "2i", 0.0095, 0.3113, 0.4159], ["C", "2i", 0.0238, 0.1771, 0.577], ["C", "2i", 0.104, 0.463, 0.8777], ["C", "2i", 0.1153, 0.2602, 0.4901], ["C", "2i", 0.1672, 0.8587, 0.4077], ["C", "2i", 0.1831, 0.7226, 0.57], ["C", "2i", 0.189, 0.649, 0.8693], ["C", "2i", 0.2002, 0.0701, 0.1095], ["C", "2i", 0.2673, 0.9234, 0.9324], ["C", "2i", 0.2719, 0.8059, 0.4824], ["C", "2i", 0.2804, 0.7402, 0.7875], ["C", "2i", 0.2846, 0.072, 0.9998], ["C", "2i", 0.3347, 0.9199, 0.8267], ["C", "2i", 0.3838, 0.2252, 0.9558], ["C", "2i", 0.4311, 0.0732, 0.7836], ["C", "2i", 0.4538, 0.2231, 0.851], ["H", "2i", 0.0539, 0.588, 0.1281], ["H", "2i", 0.0775, 0.377, 0.3472], ["H", "2i", 0.1276, 0.1582, 0.1163], ["H", "2i", 0.1456, 0.393, 0.8103], ["H", "2i", 0.1536, 0.4393, 0.9583], ["H", "2i", 0.0947, 0.9412, 0.1181], ["H", "2i", 0.2325, 0.9296, 0.3405], ["H", "2i", 0.2643, 0.2823, 0.4798], ["H", "2i", 0.3117, 0.113, 0.1806], ["H", "2i", 0.4223, 0.8303, 0.4743], ["H", "2i", 0.4043, 0.3467, 0.0043], ["H", "2i", 0.4802, 0.0745, 0.701], ["O", "2i", 0.1772, 0.7579, 0.9576], ["O", "2i", 0.4744, 0.2634, 0.3598], ["S", "2i", 0.3177, 0.6446, 0.6598], ["Br", "2i", 0.4226, 0.5631, 0.2062], ["F", "2i", 0.1264, 0.1288, 0.6503]], "relaxed_in": "r²SCAN+rVV10", "starting_structure": "a measured one from the Crystallography Open Database"}, "ground_state": {"method": "r²SCAN+rVV10", "program": "dft", "energy_above_hull_meV_per_atom": 252, "magnetic_order": "none"}, "notes_on_the_results": {"notes": ["Without the coupling, neither edge is a threefold level that lies clear of the other bands, so no split-off energy is given."]}, "run_times": {"this_property": ["r²SCAN single point, 2 runs (66 atoms): 12 s (18 k-points) and 19 s (75 k-points) on 16 vCPUs.", "r²SCAN single point with band energies, 2 runs (66 atoms, 18 k-points): 29 s (bands at 96 k-points) and 38 s (bands at 45 k-points) on 16 vCPUs.", "r²SCAN+SOC single point with band energies (66 atoms, 18 k-points, with a search for the band edges over many further k-points): 67 s on 16 vCPUs (Intel Xeon).", "Together these used 44 vCPU-minutes."]}}